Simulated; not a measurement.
{"formula": "TiTaSe4", "space_group": "P2/m", "property": "one free layer's structure and bands, and the energy to peel it off the crystal", "method": {"name": "r²SCAN+rVV10", "program": "dft", "known_error": "In our tests its exfoliation energies lay within the wide scatter of measurements for three crystals and 35% under the one measurement for a fourth, and of gapless layers only graphene has been compared, whose work function it put 0.3 eV too low."}, "notes": ["The layer's values leave out spin–orbit coupling.", "The shortest contact between the crystal's layers is Se–Se.", "The layer was relaxed with about 14 Å of vacuum between its images, keeping its symmetry, and wasn't tested for distortions or unstable vibrations. Its cell is converged to about 0.3% by its stress, with any steps made between relaxations in fixed cells.", "The space group and the ground state are the bulk crystal's, as are the sizes of the errors in the later notes, though their warnings about the method hold for the layer too."], "values": {"exfoliation_energy_meV_per_Å2": 22.7, "exfoliation_energy_meV_per_atom": 81, "layer_band_gap_eV": 0.0, "layer_states_at_fermi_level_per_eV_per_atom": 0.37, "layer_work_function_eV": 5.07, "layer_magnetic_order": "none", "layer_thickness_between_outermost_nuclei_Å": 3.18, "layer_strain_when_freed_percent": 0.0, "layer_spacing_in_the_crystal_Å": 6.19, "shortest_contact_between_layers_Å": 3.65}, "structure": {"free_layer": {"layer_group_in_its_standard_setting": "p2/m11", "cell": {"a": 3.514, "b": 6.102, "gamma": 90.0}, "columns": ["element", "x", "y", "height_Å"], "atoms": [["Ti", 0.0, 0.0, 0.0], ["Ta", 0.5, 0.5, 0.0], ["Se", 0.0, 0.33, -1.592], ["Se", 0.5, 0.8353, -1.563], ["Se", 0.5, 0.1647, 1.563], ["Se", 0.0, 0.67, 1.592]], "relaxed_in": "r²SCAN+rVV10"}, "bulk_crystal": {"cell": {"a": 6.102, "b": 3.514, "c": 6.193, "beta": 89.93}, "sites": [["Ti", "1a", 0, 0, 0], ["Ta", "1e", 0.5, 0.5, 0], ["Se", "2m", 0.3308, 0, 0.7428], ["Se", "2n", 0.1644, 0.5, 0.2521]], "relaxed_in": "r²SCAN+rVV10", "starting_structure": "a calculated one from the Materials Project"}}, "ground_state": {"method": "r²SCAN+rVV10", "program": "dft", "energy_above_hull_meV_per_atom": 3, "magnetic_order": "none"}, "run_times": {"this_property": ["r²SCAN+rVV10 single point, 11 runs (6 atoms): from 13 s to 44 s (both of those: 1,584 k-points) on 16 vCPUs (AMD EPYC), summing to 4.0 min.", "r²SCAN+rVV10 single point, 2 runs (6 atoms, 144 k-points, cell with vacuum): 19 to 23 s each on 4 vCPUs (AMD EPYC).", "r²SCAN+rVV10 relaxation in a fixed cell, 3 runs (6 atoms, 144 k-points, cell with vacuum): from 8 s (3 steps) to 13 s (4 steps) on 16 vCPUs (AMD EPYC), summing to 32 s.", "r²SCAN+rVV10 single point with band energies (6 atoms, 144 k-points, bands at 182 k-points, cell with vacuum): 12 s on 16 vCPUs (AMD EPYC).", "Together these used 78 vCPU-minutes."]}}